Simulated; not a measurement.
{"formula": "Zr2PdCu3In2", "space_group": "P-4m2", "property": "orbital make-up of the electronic states", "method": {"name": "r²SCAN, with Löwdin's projections of the states", "program": "our DFT code", "known_error": "In our tests on 61 crystals, our DFT code and VASP agreed within 0.05 eV on a centre and 1 point on a share nine times in ten, but another choice of orbitals often changes a share by 10 to 60% of itself, and typically moves a centre by 0.1 eV, or by 0.3 for an early metal's d and 0.7 for a metal's p."}, "notes": ["Our DFT code projects the states on free atoms' orbitals, made orthogonal by Löwdin's method, and our own script averages over energy, so counts and shares are approximate.", "A shell's centre is the mean energy of the middle 80% of its filled states, over all its element's atoms, and its marks are the means around their 10% and 90% points. Its count includes its share of the bonds, so a formally empty shell has one too.", "Energies are from the Fermi level, and states are counted down to −12 eV, or −17 for Zr 4d, In 5s and In 5p. A shell may have gaps between its marks, so its centre is a mean and needn't be a level. Weight in a distant band can pull a mark far out, and the centre too.", "Densities of states are of both spins, and are converged to about 5%, except beside narrow peaks and in dips. Those at the Fermi level are averaged over about 0.1 eV, so beside a steep edge they take in its tail.", "The rest of the states lies in shells that aren't named, such as most elements' outer s, or in no orbital, as between the atoms. Most metals' empty p shells aren't projected on, so their neighbours' counts and shares take in part of that weight.", "These states are calculated without spin–orbit coupling, which would split In 5p."], "values": {"filled_shells": {"Zr 4d": {"electrons_per_atom": 3.2, "centre_eV": -2.59, "lower_mark_eV": -5.6, "upper_mark_eV": -0.5}, "Pd 4d": {"electrons_per_atom": 9.2, "centre_eV": -3.74, "lower_mark_eV": -4.9, "upper_mark_eV": -2.2}, "Cu 3d": {"electrons_per_atom": 9.7, "centre_eV": -3.53, "lower_mark_eV": -4.3, "upper_mark_eV": -2.7}, "In 5s": {"electrons_per_atom": 1.2, "centre_eV": -6.76, "lower_mark_eV": -8.4, "upper_mark_eV": -2.5}, "In 5p": {"electrons_per_atom": 2.7, "centre_eV": -3.24, "lower_mark_eV": -5.8, "upper_mark_eV": -0.9}}, "states_at_the_fermi_level_per_eV_per_atom": 0.24, "mean_states_per_eV_per_atom_in_ranges_from_the_fermi_level": {"−1.5 to 0 eV": 0.46, "−0.3 to 0 eV": 0.23, "0 to 0.3 eV": 0.26, "0 to 1.5 eV": 0.48}, "shares_at_the_fermi_level_percent": {"Zr 4d": 52, "In 5p": 19, "Cu 3d": 8, "Pd 4d": 6, "In 5s": 1, "the rest": 13}, "states_at_the_fermi_level_per_eV_per_atom_of_its_element": {"Zr 4d": 0.5, "Pd 4d": 0.12, "Cu 3d": 0.055, "In 5s": 0.013, "In 5p": 0.18}}, "structure": {"cell": {"a": 4.553, "c": 6.444}, "sites": [["Zr", "2g", 0, 0.5, 0.2538], ["Pd", "1a", 0, 0, 0], ["Cu", "1b", 0.5, 0.5, 0], ["Cu", "1c", 0.5, 0.5, 0.5], ["Cu", "1d", 0, 0, 0.5], ["In", "2g", 0, 0.5, 0.7454]], "relaxed_in": "r²SCAN", "starting_structure": "a calculated one from the Open Quantum Materials Database"}, "ground_state": {"method": "r²SCAN", "program": "our DFT code", "energy_above_hull_meV_per_atom": 0, "magnetic_order": "none"}, "notes_on_the_results": {"notes": ["Within 1.5 eV of the Fermi level the density of states, per eV and atom and averaged over about 0.1 eV, is highest (1.28) at the upper end of that range. Within 1.5 eV of the Fermi level it is lowest (0.22) at −0.10 eV."]}, "run_times": {"this_property": ["Our DFT code, r²SCAN single point with density of states (8 atoms, 384 k-points, 2,250-point k-mesh for the density of states): 32 s on 16 vCPUs (AMD EPYC)."]}}